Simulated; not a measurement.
{"formula": "Sc6CO2N3", "space_group": "C2/m", "property": "relaxed structure and formation energy", "method": {"name": "r²SCAN", "program": "dft", "known_error": "On compounds other than oxides and halides in our tests, it missed measured formation enthalpies by 0.06 eV per atom and volumes by 1.6% on average. Its competing phases and elements may have used one too. Put on one zero, their energies agreed within 0.13 meV per atom in nine of ten, but about one magnetic run in fifty ended in another state."}, "notes": ["A learned potential took the relaxation's first steps, and DFT finished it. No distortion of lower symmetry was looked for, except any that an order of spins or orbitals brings, so the crystal may be unstable against one.", "The hull is built from a list of measured and predicted phases of these elements, in the same method. Most of those were relaxed by a learned potential and then loosely by DFT, which in a few left the potential's cell as it was.", "In our tests the cohesive energies of 22 transition metals missed by 0.4 eV per atom on average, and a compound carries its elements' errors in proportion.", "The states at the Fermi level are averaged over about 0.1 eV.", "A label such as Sc1 counts that element's sites, in the structure's order.", "The formation energy is relative to hcp Sc (ferromagnetic in r²SCAN, unlike the real metal; the moments lower that metal by about 40 meV per Sc atom), graphite, O₂ molecules and N₂ molecules.", "Our list of phases has no other structure of this formula, so none was compared."], "values": {"formation_energy_eV_per_atom": -2.4, "energy_above_hull_meV_per_atom": 0, "cohesive_energy_eV_per_atom": 6.72, "band_gap_eV": 0.0, "states_at_fermi_level_per_eV_per_atom": 0.14, "unenhanced_sommerfeld_coefficient_mJ_per_K2_per_mol_of_atoms": 0.33, "density_g_per_cm3": 4.3, "volume_Å3_per_atom": 11.45, "magnetic_order": "none", "dimensions_of_bonding": 3, "is_polar": false, "nearest_neighbours_Å": {"Sc–N": 2.22, "Sc–C": 2.24, "Sc–O": 2.28}, "neighbours": {"Sc1": "3 N (2 at 2.23 and 1 at 2.27 Å), 1 C at 2.24 Å and 2 O at 2.28 Å [ScN₃CO₂ octahedron]", "Sc2": "3 N (2 at 2.22 and 1 at 2.26 Å), 1 C at 2.25 Å and 2 O at 2.29 Å [ScN₃CO₂ octahedron]", "C": "6 Sc (2 at 2.24 and 4 at 2.25 Å)", "O": "6 Sc (2 at 2.28 and 4 at 2.29 Å)", "N1": "6 Sc (4 at 2.22 and 2 at 2.27 Å)", "N2": "6 Sc (2 at 2.22, 2 at 2.23 and 2 at 2.26 Å)"}, "shortest_distances_of_other_pairs_Å": {"Sc–Sc": 3.12}, "lowest_mixture_of_other_formulas": [{"formula": "Sc6ON5", "space_group": "C2/m", "share_of_atoms": 0.5, "formation_energy_eV_per_atom": -2.419, "structure_is_from": "Alexandria"}, {"formula": "Sc6C2O3N", "space_group": "C2/m", "share_of_atoms": 0.5, "formation_energy_eV_per_atom": -2.374, "structure_is_from": "Alexandria"}], "energy_above_that_mixture_meV_per_atom": -3}, "structure": {"cell": {"a": 5.521, "b": 9.56, "c": 5.522, "beta": 109.49}, "sites": [["Sc", "4i", 0.243, 0, 0.746], ["Sc", "8j", 0.2493, 0.1638, 0.2568], ["C", "2a", 0, 0, 0], ["O", "4g", 0, 0.3337, 0], ["N", "2d", 0, 0.5, 0.5], ["N", "4h", 0, 0.1672, 0.5]], "relaxed_in": "r²SCAN", "before_relaxation": {"source": "a calculated one from the Alexandria database", "space_group": "C2/m", "cell": {"a": 5.551, "b": 9.605, "c": 5.55, "beta": 109.5}, "sites": [["Sc", "4i", 0.2427, 0, 0.746], ["Sc", "8j", 0.2493, 0.1638, 0.2571], ["C", "2a", 0, 0, 0], ["O", "4g", 0, 0.3339, 0], ["N", "2d", 0, 0.5, 0.5], ["N", "4h", 0, 0.1671, 0.5]]}}, "notes_on_the_results": {"notes": ["Through its 1 C, 2 O and 3 N, each Sc shares edges with 12 Sc, and corners with 6 Sc (Sc–C/N/O–Sc 178 to 180°).", "The relaxed crystal is itself among the listed phases, one from Alexandria.", "No lower state came from starting with parallel spins."]}, "run_times": {"relaxation_and_ground_state": ["The learned potential PET-MAD, first guess at the structure, which DFT may not use (12 atoms): 12 s on 4 vCPUs (Intel Xeon).", "r²SCAN single point, 2 runs (12 atoms): 12 s (4×4×4 k-mesh, spin-polarised) and 12 s (252 k-points, light settings) on 4 vCPUs (AMD EPYC).", "r²SCAN single point, 3 runs (12 atoms): from 8 s (252 k-points, spin-polarised, light settings) to 12 s (9×9×9 k-mesh) on 16 vCPUs (AMD EPYC), summing to 30 s.", "r²SCAN relaxation (12 atoms, 288 k-points, 6 steps): 12 s on 16 vCPUs (AMD EPYC).", "r²SCAN single point with band energies (12 atoms, 288 k-points, bands at 476 k-points): 17 s on 16 vCPUs (AMD EPYC).", "Together these used 18 vCPU-minutes."]}}